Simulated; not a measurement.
{"formula": "ZrS2", "space_group": "R-3m", "property": "point defect", "of": {"defect": "F on S's site", "site": ["S", "6c", 0, 0, 0.2104]}, "method": {"name": "HSE06 supercell at one k-point, with the atoms held where r²SCAN+rVV10 left them after a search in PBEsol, and corrected for its size", "program": "VASP 6.6.1, with our DFT code for the band gap and the permittivities, and pydefect 0.10.1 for the correction"}, "notes": ["Charges from +1 to −1 were calculated, in a supercell of 48 atoms whose images lie 9.7 Å apart. There, at one mean-value k-point, away from Γ, VASP relaxed eleven defect structures with PBEsol, and then, with r²SCAN+rVV10, the best at each charge that the defect held. A relaxation stops, often at its first step in the second functional, once it is predicted to gain under 4 meV more in the first or 8 meV in the second, and that gain is counted. One that runs out of steps may have up to 50 meV left. The size correction (after Kumagai and Oba) uses a static permittivity of 6 to 43 by axis. Of two sites it is on the one that is lowest at a charge of +1, by 0.04 eV in PBEsol. Its other charges were started only there, and on another site its levels may differ.", "Only the nearest neighbours are listed, so longer bonds may be left out.", "A shallow level's depth isn't the hybrid's own, since the model takes its mass and permittivity from the study in r²SCAN.", "The remaining notes are on the crystal's structure and ground state.", "The gap in r²SCAN+rVV10 is typically 20 to 30% too narrow, by our tests."], "caution": "Some of these results are doubtful; see the notes after them.", "structure": {"cell": {"a": 3.676, "c": 35.553}, "sites": [["Zr", "6c", 0, 0, 0.0824], ["S", "6c", 0, 0, 0.2104], ["S", "6c", 0, 0, 0.3752]], "relaxed_in": "r²SCAN+rVV10", "starting_structure": "a calculated one from the Alexandria database"}, "values": {"host_band_gap_eV": 1.63, "stable_charges": [1, 0], "transition_levels": [{"charges": "+1/0", "above_valence_band_eV": 1.62, "below_conduction_band_eV": 0.02, "kind": "shallow donor"}]}, "ground_state": {"method": "r²SCAN+rVV10", "program": "our DFT code", "energy_above_hull_meV_per_atom": 0, "magnetic_order": "none"}, "notes_on_the_results": {"notes": ["VASP then ran HSE06 on two of the defect's structures and on the perfect cell, with the atoms held. Those are the states that were stable in r²SCAN or might become so, and the hybrid hasn't tested any other charge. The valence-band top is the perfect cell's highest level, moved by r²SCAN's step from its k-point to the true top, and the gap of 1.6 eV is HSE06's by our DFT code.", "As the Fermi level rises through the gap, the defect's charge goes from +1 to 0. (+1/0) is shallow: no deeper state of its electron was found, and a hydrogen-like model with a calculated band mass of 0.6 free-electron masses binds it by roughly 0.017 eV. No negative state was found to be stable in the gap.", "Counting from the valence-band top, the study from r²SCAN+rVV10's energies, in the same gap, has (+1/0) shallow, about 0.017 eV from the conduction-band bottom by a hydrogen-like model.", "At a charge of +1, it has 3 Zr at 2.32 to 2.35 Å, where S had 3 Zr at 2.57 Å, and lies 0.7 Å off the site.", "At a charge of −1 the extra electrons spread widely from each of the search's usual starting structures that settled in PBEsol, whose conduction band lies too low. So four distorted starting structures were relaxed again at a k-point where that band lies 0.16 eV higher. None gave a settled structure with those electrons localised in the gap. A DX centre isn't ruled out."], "on_the_method": {"known_error": "Twenty donors' levels were 0.13 eV from measured ones on average, but the eight deeper than 0.1 eV were 0.3 off and the worst 1.2."}}, "run_times": {"this_property": ["Our DFT code, r²SCAN single point, 2 runs (6 atoms): 6 s (100 k-points) and 7 s (338 k-points) on 4 vCPUs (AMD EPYC).", "Our DFT code, r²SCAN single point with band energies, 3 runs (6 atoms, 100 k-points): from 5 s (bands at 8 k-points) to 9 s (bands at 61 k-points) on 4 vCPUs (AMD EPYC), summing to 20 s.", "Our DFT code, HSE06 single point with band energies, 2 runs (6 atoms, 121 k-points): 61 s (bands at 1 k-point) and 64 s (bands at 2 k-points) on 16 vCPUs (Intel Xeon).", "Our DFT code, r²SCAN single point with band energies (6 atoms, 128 k-points, bands at 4 k-points): 9 s on 4 vCPUs (Intel Xeon).", "Our DFT code, r²SCAN DFPT Γ-point phonons, permittivity and Born charges with their ground state (6 atoms, 121 k-points, 392-point k-mesh for the density and further k-points of its own for the field's response): 33 s on 16 vCPUs (Intel Xeon).", "pydefect, finite-size charge corrections, 13 runs: 2 to 4 s each on 4 vCPUs (Intel Xeon), summing to 30 s.", "Its runs, timed or not, include those on the perfect crystal, and the semilocal search for the defect's structures."]}}